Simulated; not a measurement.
{"step": "H in the N vacancy → the vacancy + H on a nearby anion, in a cell of charge +2", "site": "a vacancy of N", "place": "3.9 Å into the GaN from interface 1, the Ga face, (0001), of GaN under SiO₂", "stack": "SiO₂ on the polar faces of GaN", "series": ["the reactions of one N vacancy (at N101, a vacancy of N) in a stack of SiO₂ on the polar faces of GaN, by the reagent", "the step H in the N vacancy → the vacancy + H on a nearby anion, in a cell of charge +2, at the N vacancy of GaN in a stack of SiO₂ on the polar faces of GaN, by its depth at interface 1, the Ga face, (0001), of GaN under SiO₂"], "model": "The clean cell has 266 atoms and is 11.5 × 11.5 Å in the plane. It repeats 12 Å of GaN and 13 Å of amorphous SiO₂, with no vacuum. In the plane the GaN has r²SCAN's lattice constant (a = 3.184 Å). The film is one small, fully bonded network of about 2.3 g/cm³, which stands in for the glass. Interface 1 has 12 Ga–O bonds to the film. Interface 2 has seven N–Si and four N–Ga bonds to the film, with four Ga atoms in the film beside it. Both faces' bonding was chosen by counting electrons, to fill every bond and to offset the crystal's polarisation. The cell has one threefold Ga atom and three threefold O atoms. The cell is one of 48 networks that were annealed by switching bonds under a model of springs, with six H atoms on chosen sorts of site. The learned potential PET-MAD relaxed the lowest, and r²SCAN chose among eight for a low energy, a clean gap, a small field in the channel and a usual density. The cell was aged until 47 anneals and pushes with PET-MAD proposed nothing that r²SCAN put 0.01 eV lower. r²SCAN then relaxed its atoms and its period. A real interface has many local structures, and this is only one.", "method": "Plane-wave PAW DFT in our DFT code, with waves that fade out about a cutoff of 510 eV and end at 561, the one k-point (¼, ¼, ¼) and 0.01 eV of Gaussian smearing. A model of springs sketched routes for this step, with its possible partners and the sides from which they meet. A learned potential followed those, and proposed 4 routes. The meta-GGA r²SCAN took a single point at each one's top, and relaxed the ends of each, with all atoms free in a fixed lattice. It ran a climbing-image nudged elastic band of five inner images on 3 of them, and the one with about the lowest top is given, with a preference for the named bonds and for low ends. The screened hybrid HSE06 then relaxed that route's ends and band again. The values in the double range-separated hybrid HISS are single points on HSE06's structures. A charge's periodic images are removed by this study's own solution of Komsa and Pasquarello's model for layered dielectrics. A band edge is the bulk's in the same functional, lined up by the potential in its layer. Every functional's start, top and end were solved with a search for lower electronic states. This is one step at one site of one model, and another mechanism can be lower. The energies have no vibrations, tunnelling or temperature.", "known_errors": "Against 10 measured activation energies of H₂'s reaction with dangling bonds and of the H's loss, with zero-point terms, HSE06 was 0.35 eV off on average (16% of their size). That missed our marks, but beat predicting no change between like cases. The others' mean misses were: HISS 0.36 eV (17%), r²SCAN 0.39 eV (18%). At the Si and Ge of a channel, its barriers counted from H₂ in the gas were on average 0.33 eV too low (21%), and its energies to free an H atom 0.48 eV too high (18%). Some of the measured barriers count from H₂ dissolved in the oxide, which could move that first error by 0.1 eV (6%) either way. Those are all in Si, SiGe, SiC or SiO₂, and no other material's, passivant's or step's energy was checked. In 162 cases drawn at random, a wider search from another seed found a top over 0.1 eV lower in r²SCAN for 11, by up to 1.05 eV (65% of its barrier). In 124 cases, VASP's r²SCAN barrier on the same structures differed by 0.01 eV on average (0.9%).", "notes": ["The two paths differ in whether Ga115–H267 and Ga118–H267 change, so some of the functionals' spread may come from that."], "conventions": "The reaction energy is the end's less the start's. Each is this route's own local minimum, with the reactants or the products side by side, and their lowest form can lie well under it. Atoms keep their numbers in the clean stack, but for added ones and the site's own H, which follow those, and z runs across the layers. Each near atom is given in one periodic image, so a bond may cross the cell's edge. An IAO charge is an atom's charge in our DFT code's intrinsic atomic orbitals. This thin cell's gap is wider than the bulk's, so it can hold a carrier on atoms that it would leave in a thick layer.", "bonds_in_HSE06": {"broken": ["N130–Ga146"], "formed": ["N130–H267"]}, "barrier_eV": {"HSE06": 2.23, "HISS": 2.5, "r²SCAN": 2.19}, "reverse_barrier_eV": {"HSE06": 1.33, "HISS": 1.51, "r²SCAN": 1.28}, "reaction_energy_eV": {"HSE06": 0.89, "HISS": 0.99, "r²SCAN": 0.91}, "agreement_of_the_functionals": {"spread_of_the_barrier": "0.31 eV, or 14% of HSE06's barrier", "all_give_the_reaction_energy_one_sign": true}, "paths": {"HSE06": {"distance_along_it_angstrom": [0.0, 0.52, 1.17, 1.73, 2.5, 3.32, 4.07], "uncorrected_energy_eV": [0.0, 0.12, 1.07, 2.22, 1.23, 0.92, 0.88], "lengths_angstrom": {"Ga115–H267": [1.96, 1.93, 1.76, 1.71, 1.98, 2.33, 2.66], "N130–Ga146": [1.96, 1.96, 2.01, 2.05, 2.47, 2.93, 2.86], "N130–H267": [2.96, 2.7, 2.09, 1.47, 1.02, 1.0, 1.01]}}, "r²SCAN": {"distance_along_it_angstrom": [0.0, 0.77, 1.67, 2.21, 2.85, 3.31, 3.92], "uncorrected_energy_eV": [0.0, 0.4, 2.18, 1.45, 1.06, 0.93, 0.9], "lengths_angstrom": {"Ga115–H267": [1.94, 1.84, 1.7, 1.87, 2.15, 2.34, 2.58], "Ga118–H267": [1.94, 2.06, 2.39, 2.69, 2.97, 3.22, 3.59], "N130–Ga146": [1.96, 1.98, 2.05, 2.24, 2.75, 2.91, 2.92], "N130–H267": [2.94, 2.44, 1.46, 1.05, 1.01, 1.01, 1.01]}}}, "hydrogen's_vibrations_in_r²SCAN": {"moving_atoms_with_all_others_held": ["H267"], "harmonic_modes_per_cm": {"start": [669, 775, 854], "top": ["1380i", 638, 1591], "end": [655, 778, 3474]}, "zero_point_energy_to_add_eV": {"barrier": {"H": -0.004, "D": -0.003}, "reverse_barrier": {"H": -0.166, "D": -0.117}, "reaction_energy": {"H": 0.162, "D": 0.114}}}, "rates": {"about": "Estimates as (kT/h) exp(−barrier/kT), with any zero-point term above, and with no entropy or tunnelling. They are for atoms that already lie as at that end, so the supply of a reactant isn't in them. A barrier under 0.15 eV has none, nor has a path with no top between its ends, or an end that is held or that lies over a dip. The isotope ratio is from the harmonic partition functions of the modes above. An error of 0.1 eV is a factor of 18 at 125 °C, and of 6 at 400 °C.", "forward at 125 °C": {"log10_per_second": {"HSE06": -15.3, "HISS": -18.7, "r²SCAN": -14.8}, "spread_in_decades": 3.9, "rate_over_that_with_D_for_every_moving_H": 1.2}, "forward at 400 °C": {"log10_per_second": {"HSE06": -3.5, "HISS": -5.5, "r²SCAN": -3.2}, "spread_in_decades": 2.3, "rate_over_that_with_D_for_every_moving_H": 1.3}, "reverse at 125 °C": {"log10_per_second": {"HSE06": -1.8, "HISS": -4.1, "r²SCAN": -1.2}, "spread_in_decades": 2.9, "rate_over_that_with_D_for_every_moving_H": 4.4}, "reverse at 400 °C": {"log10_per_second": {"HSE06": 4.4, "HISS": 3.1, "r²SCAN": 4.8}, "spread_in_decades": 1.7, "rate_over_that_with_D_for_every_moving_H": 2.6}}, "electrons_in_HSE06": {"gap of GaN, eV": 3.21, "start": {"iao_charges": {"H267": -0.17, "Ga115": 0.8, "Ga118": 0.8, "Ga86": 0.87, "Ga113": 0.88, "N130": -0.86}, "localised orbitals over the valence edge of GaN": [{"eV": 3.1, "spin": "both", "filling": 0.0, "largest_shares": {"H267": 0.08, "Ga113": 0.07, "Ga118": 0.04, "N128": 0.03}}]}, "top": {"iao_charges": {"H267": 0.14, "Ga115": 0.72, "Ga118": 0.69, "Ga86": 0.84, "Ga113": 0.75, "N130": -0.84}, "localised orbitals over the valence edge of GaN": [{"eV": -0.51, "spin": "both", "filling": 1.0, "largest_shares": {"H267": 0.16, "N130": 0.15, "Ga118": 0.07, "Ga113": 0.06}}, {"eV": 2.77, "spin": "both", "filling": 0.0, "largest_shares": {"Ga86": 0.24, "H267": 0.12, "N130": 0.06, "N73": 0.05}}]}, "end": {"iao_charges": {"H267": 0.27, "Ga115": 0.64, "Ga118": 0.65, "Ga86": 0.81, "Ga113": 0.73, "N130": -0.81}, "localised orbitals over the valence edge of GaN": [{"eV": -0.59, "spin": "both", "filling": 1.0, "largest_shares": {"Ga115": 0.12, "Ga118": 0.11, "Ga113": 0.08, "Ga86": 0.04}}, {"eV": 2.95, "spin": "both", "filling": 0.0, "largest_shares": {"Ga113": 0.18, "Ga86": 0.12, "N128": 0.06, "Ga115": 0.06}}]}}, "ends_in_HSE06": {"start": [{"atom": "H267", "bonds_angstrom": {}}, {"atom": "Ga115", "bonds_angstrom": {"N130": 1.894, "N100": 1.897, "N103": 1.901}, "bond_angles_degrees": [112.5, 113.5, 114.7]}, {"atom": "Ga118", "bonds_angstrom": {"N102": 1.903, "N104": 1.908, "N133": 1.922}, "bond_angles_degrees": [111.8, 113.6, 116.5]}, {"atom": "Ga86", "bonds_angstrom": {"N70": 1.869, "N68": 1.87, "N73": 1.873}, "bond_angles_degrees": [117.2, 117.3, 117.5]}, {"atom": "Ga113", "bonds_angstrom": {"N98": 1.881, "N95": 1.886, "N128": 1.91}, "bond_angles_degrees": [113.7, 119.9, 120.3]}, {"atom": "N130", "bonds_angstrom": {"Ga115": 1.894, "Ga146": 1.956, "Ga145": 1.962, "Ga148": 1.964}, "bond_angles_degrees": [103.9, 107.1, 107.3, 108.5, 113.8, 116.4]}], "end": [{"atom": "H267", "bonds_angstrom": {"N130": 1.01}}, {"atom": "Ga115", "bonds_angstrom": {"N100": 1.938, "N103": 1.945, "N130": 1.963}, "bond_angles_degrees": [103.9, 105.1, 107.3]}, {"atom": "Ga118", "bonds_angstrom": {"N102": 1.938, "N104": 1.948, "N133": 2.006}, "bond_angles_degrees": [106.7, 107.6, 111.5]}, {"atom": "Ga86", "bonds_angstrom": {"N68": 1.882, "N70": 1.883, "N73": 1.887}, "bond_angles_degrees": [114.9, 115.3, 115.3]}, {"atom": "Ga113", "bonds_angstrom": {"N98": 1.917, "N95": 1.922, "N128": 1.993}, "bond_angles_degrees": [109.5, 111.9, 114.5]}, {"atom": "N130", "bonds_angstrom": {"H267": 1.01, "Ga148": 1.949, "Ga145": 1.955, "Ga115": 1.963}, "bond_angles_degrees": [93.5, 96.7, 108.5, 112.2, 121.8, 123.8]}]}, "near_atoms_in_HSE06_angstrom": {"start": {"H267": [-0.24, 0.53, -1.32], "N130": [0.86, -0.84, 1.06], "Ga115": [1.0, -0.91, -0.82], "Ga146": [-0.47, 0.4, 1.79], "Ga118": [0.08, 2.36, -0.73], "Ga113": [-2.54, -0.17, -0.58], "N133": [0.02, 2.21, 1.18], "N128": [-2.29, -0.11, 1.32], "Ga148": [2.63, -0.2, 1.64], "N100": [0.42, -2.58, -1.53], "Ga145": [0.43, -2.65, 1.68], "N103": [2.66, -0.33, -1.52], "N95": [-2.64, -1.82, -1.47], "N127": [-1.37, -3.1, 1.1], "N104": [1.78, 2.75, -1.5], "O247": [-0.31, 0.24, 3.56], "Ga86": [-0.4, 0.46, -3.77], "O152": [2.11, 1.01, 3.06], "N98": [-3.48, 1.22, -1.44], "N102": [-1.28, 3.48, -1.45], "N129": [1.74, -3.86, 0.89], "N122": [3.88, -1.62, 1.23], "Ga107": [3.98, -1.61, -0.79], "Ga114": [1.79, -3.89, -0.98], "Si201": [1.1, 0.53, 4.27], "O238": [0.47, -3.05, 3.44]}, "top, those over 0.1 Å from the start": {"H267": [0.0, 0.0, 0.0], "N130": [0.78, -0.76, 0.98], "Ga115": [1.02, -0.95, -1.0], "Ga146": [-0.56, 0.48, 1.92], "Ga118": [0.04, 2.27, -0.7], "Ga113": [-2.35, -0.11, -0.62], "O247": [-0.28, 0.16, 3.64]}, "end, those over 0.1 Å from the start": {"H267": [0.46, -0.51, 1.75], "N130": [1.03, -0.99, 1.07], "Ga115": [0.84, -0.76, -0.87], "Ga146": [-0.91, 0.85, 2.07], "Ga118": [0.01, 2.2, -0.77], "Ga113": [-2.29, -0.07, -0.67], "N133": [-0.03, 2.29, 1.23], "Ga148": [2.73, -0.22, 1.62], "Ga145": [0.47, -2.76, 1.67], "O247": [-0.24, 0.1, 3.51], "Ga86": [-0.41, 0.47, -3.65]}}, "other_routes_in_r²SCAN": ["Its top lies 0.04 eV over the given one's.", "Its top lies 0.06 eV over the given one's."], "run_times": ["r²SCAN relaxation in our DFT code (266 atoms): 59 s on 16 vCPUs (AMD EPYC).", "r²SCAN single point with a search for lower states in our DFT code, 4 runs (266 atoms): 155 to 329 s each on 16 vCPUs (AMD EPYC, Intel Xeon 6975P-C).", "sketches of the reaction's routes from a model of springs: 4 s on 2 vCPUs (AMD EPYC).", "searches for saddles and their ends with a learned potential, and not DFT (266 atoms): 48 s on one shared H100.", "r²SCAN single point in our DFT code, 4 runs (266 atoms): 50 to 70 s each on 16 vCPUs (AMD EPYC, Intel Xeon).", "r²SCAN relaxation of a reaction's end in our DFT code, 8 runs (266 atoms): 87 to 315 s each on 16 vCPUs (Intel Xeon).", "r²SCAN elastic band in our DFT code, 3 runs (266 atoms): 692 to 2,146 s each on 16 vCPUs (AMD EPYC, Intel Xeon).", "HSE06 relaxation in our DFT code (266 atoms): 371 s on 16 vCPUs (AMD EPYC).", "HSE06 single point with a search for lower states in our DFT code (266 atoms): 41 s on one H200.", "HSE06 relaxation of a reaction's end in our DFT code, 2 runs (266 atoms): 656 to 894 s each on 16 vCPUs (AMD EPYC 9755).", "HSE06 elastic band in our DFT code (266 atoms): 2,371 s on 32 vCPUs (AMD EPYC).", "HSE06 single point with a search for lower states in our DFT code, 3 runs (266 atoms): 1,410 to 1,588 s each on 32 vCPUs (AMD EPYC 9755).", "HISS single point with a search for lower states in our DFT code, 3 runs (266 atoms): 1,555 to 1,683 s each on 32 vCPUs (AMD EPYC 9755).", "HISS single point with a search for lower states in our DFT code (266 atoms): 93 s on one H200.", "r²SCAN displacements of hydrogen in our DFT code, 3 runs (266 atoms): 180 to 275 s each on 16 vCPUs (AMD EPYC, Intel Xeon 6975P-C)."]}